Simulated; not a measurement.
{"formula": "RhTi6N4", "space_group": "Cmcm", "property": "orbital make-up of the electronic states", "method": {"name": "r²SCAN, with Löwdin's projections of the states", "program": "our DFT code", "known_error": "In our tests on 61 crystals, our DFT code and VASP agreed within 0.05 eV on a centre and 1 point on a share nine times in ten, but another choice of orbitals often changes a share by 10 to 60% of itself, and typically moves a centre by 0.1 eV, or by 0.3 for an early metal's d and 0.7 for a metal's p."}, "notes": ["Our DFT code projects the states on free atoms' orbitals, made orthogonal by Löwdin's method, and our own script averages over energy, so counts and shares are approximate.", "A shell's centre is the mean energy of the middle 80% of its filled states, over all its element's atoms, and its marks are the means around their 10% and 90% points. Its count includes its share of the bonds, so a formally empty shell has one too.", "What a shell has below the lowest energy that is counted, as in the 2s bands of N, O and F, is left out, so its count can be short.", "Energies are from the Fermi level, and states are counted down to −12 eV. A shell may have gaps between its marks, so its centre is a mean and needn't be a level. Weight in a distant band can pull a mark far out, and the centre too.", "Densities of states are of both spins, and are converged to about 5%, except beside narrow peaks and in dips. Those at the Fermi level are averaged over about 0.1 eV, so beside a steep edge they take in its tail.", "The rest of the states lies in shells that aren't named, such as most elements' outer s, or in no orbital, as between the atoms. Most metals' empty p shells aren't projected on, so their neighbours' counts and shares take in part of that weight."], "values": {"filled_shells": {"Rh 4d": {"electrons_per_atom": 8.3, "centre_eV": -3.38, "lower_mark_eV": -4.5, "upper_mark_eV": -2.1}, "Ti 3d": {"electrons_per_atom": 2.6, "centre_eV": -3.05, "lower_mark_eV": -6.2, "upper_mark_eV": -0.4}, "N 2p": {"electrons_per_atom": 4.2, "centre_eV": -5.45, "lower_mark_eV": -6.9, "upper_mark_eV": -3.9}}, "states_at_the_fermi_level_per_eV_per_atom": 0.5, "mean_states_per_eV_per_atom_in_ranges_from_the_fermi_level": {"−1.5 to 0 eV": 0.47, "−0.3 to 0 eV": 0.47, "0 to 0.3 eV": 0.45, "0 to 1.5 eV": 0.67}, "shares_at_the_fermi_level_percent": {"Ti 3d": 81, "Rh 4d": 8, "N 2p": 6, "the rest": 6}, "states_at_the_fermi_level_per_eV_per_atom_of_its_element": {"Rh 4d": 0.42, "Ti 3d": 0.74, "N 2p": 0.08}}, "structure": {"cell": {"a": 3.01, "b": 10.268, "c": 16.006}, "sites": [["Rh", "4c", 0, 0.1656, 0.25], ["Ti", "4a", 0, 0, 0], ["Ti", "4c", 0, 0.8566, 0.25], ["Ti", "8f", 0, 0.2778, 0.0784], ["Ti", "8f", 0, 0.4618, 0.6488], ["N", "8f", 0, 0.0929, 0.62], ["N", "8f", 0, 0.3626, 0.5392]], "relaxed_in": "r²SCAN", "starting_structure": "a calculated one from the Alexandria database"}, "ground_state": {"method": "r²SCAN", "program": "our DFT code", "energy_above_hull_meV_per_atom": 28, "magnetic_order": "none"}, "notes_on_the_results": {"notes": ["Within 1.5 eV of the Fermi level the density of states, per eV and atom and averaged over about 0.1 eV, is highest (0.97) at +1.20 eV. Within 1.5 eV of the Fermi level it is lowest (0.31) at −0.65 eV."]}, "run_times": {"this_property": ["Our DFT code, r²SCAN single point with density of states (22 atoms, 432 k-points, 2,116-point k-mesh for the density of states): 2.3 min on 16 vCPUs (Intel Xeon)."]}}